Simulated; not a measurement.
{"formula": "RbPSe6", "space_group": "Pca2_1", "property": "the gap and the moments in a hybrid functional", "method": {"name": "a hybrid functional, starting from the crystal as relaxed in r²SCAN+rVV10", "program": "dft", "settings": {"hybrid": "r2SCANh"}, "run_in": "r²SCANh", "as_run": ["The DFT code calculated the crystal as relaxed in r²SCAN+rVV10, with no atom moved, in r²SCANh, which has 10% exact exchange at every range, with the rest of exchange and correlation from r²SCAN."], "in_general": "Bands and any moments are made self-consistent in the hybrid from the ground state's magnetic order, with atoms held and without spin–orbit coupling. The less a crystal screens, the more exact exchange it needs. In our tests against 125 nonmagnetic solids' measured gaps, HSE06 was mostly nearer where PBE0 gave under 5 eV, which averaged 0.5 too wide. PBE0 was nearer above. Beyond 6.5 eV both fell short. The DFT code gives the levels and the moments, and our own scripts find the band edges among them."}, "notes": ["The DFT code calculated the crystal as relaxed in r²SCAN+rVV10, with no atom moved, in r²SCANh, which has 10% exact exchange at every range, with the rest of exchange and correlation from r²SCAN."], "structure": {"cell": {"a": 11.792, "b": 6.852, "c": 11.414}, "sites": [["Rb", "4a", 0.1317, 0.185, 0], ["P", "4a", 0.1659, 0.7714, 0.3091], ["Se", "4a", 0.0833, 0.6735, 0.1348], ["Se", "4a", 0.1051, 0.2559, 0.6889], ["Se", "4a", 0.1246, 0.0749, 0.3384], ["Se", "4a", 0.1297, 0.9327, 0.6098], ["Se", "4a", 0.1354, 0.5629, 0.4477], ["Se", "4a", 0.1456, 0.7352, 0.7798]], "relaxed_in": "r²SCAN+rVV10", "starting_structure": "a measured one from the Crystallography Open Database"}, "values": {"band_gap_by_r²SCANh_in_eV": 2.67}, "notes_on_the_results": {"notes": ["Band gap (r²SCANh): 2.67 eV, indirect, from a point near k = (0.5, 0.09, 0.27) to the zone-boundary point k = (0.5, 0, 0). At their nearest, the two edges' k-points lie 0.17 Å⁻¹ apart. The least direct gap is 2.69 eV, at the zone-boundary point k = (0.5, 0, 0). r²SCAN+rVV10's own gap is 2.11 eV, and its least direct gap is 2.13 eV. Here k is in the reciprocal axes of the conventional cell."]}, "run_times": {"this_calculation": ["r²SCANh single point with band energies (32 atoms, 8 k-points, bands at 7 k-points): 78 s on 32 vCPUs (AMD EPYC)."]}}